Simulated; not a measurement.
{"formula": "Ba2NiIrIn4", "space_group": "Amm2", "property": "relaxed structure and formation energy", "method": {"name": "r²SCAN", "program": "dft", "known_error": "On alloys and other crystals with few anions or none in our tests, it missed measured formation enthalpies by 0.05 eV per atom and volumes by 1.5% on average. Its competing phases and elements may have used any of our builds. Put on one zero, their energies agreed within 0.13 meV per atom in nine of ten, but about one magnetic run in fifty ended in another state."}, "notes": ["A learned potential took the relaxation's first steps, and DFT finished it. No distortion of lower symmetry was looked for, except any that an order of spins or orbitals brings, so the crystal may be unstable against one.", "The values with spin–orbit coupling rest on a further run, with no atom moved. All the others leave it out.", "The hull is built from a list of measured and predicted phases of these elements, in the same method. Most of those were relaxed by a learned potential and then loosely by DFT, which in a few left the potential's cell as it was.", "In our tests the cohesive energies of 22 transition metals missed by 0.4 eV per atom on average, and a compound carries its elements' errors in proportion.", "The states at the Fermi level are averaged over about 0.1 eV.", "A label such as Ba1 counts that element's sites, in the structure's order.", "Our list of phases has no other structure of this formula, so none was compared."], "values": {"formation_energy_eV_per_atom": -0.445, "energy_above_hull_meV_per_atom": 52, "cohesive_energy_eV_per_atom": 3.63, "band_gap_eV": 0.0, "states_at_fermi_level_per_eV_per_atom": 0.51, "unenhanced_sommerfeld_coefficient_mJ_per_K2_per_mol_of_atoms": 1.21, "density_g_per_cm3": 7.84, "volume_Å3_per_atom": 26.08, "magnetic_order": "none", "formation_energy_with_spin_orbit_eV_per_atom": -0.443, "band_gap_with_spin_orbit_eV": 0.0, "states_at_fermi_level_with_spin_orbit_per_eV_per_atom": 0.51, "dimensions_of_bonding": 3, "is_polar": true, "nearest_neighbours_Å": {"Ni–In": 2.71, "Ir–In": 2.79, "Ba–Ni": 3.13, "Ba–Ir": 3.15}, "neighbours": {"Ba1": "3 Ni (1 at 3.13 and 2 at 3.55 Å) and 10 In (4 at 3.60, 2 at 3.67 and 4 at 3.69 Å)", "Ba2": "3 Ir (1 at 3.15 and 2 at 3.53 Å) and 10 In (4 at 3.63, 2 at 3.64 and 4 at 3.77 Å)", "Ni": "6 In (2 at 2.71 and 4 at 2.76 Å) and 3 Ba (1 at 3.13 and 2 at 3.55 Å)", "Ir": "6 In at 2.79 Å and 3 Ba (1 at 3.15 and 2 at 3.53 Å)", "In1": "2 Ni at 2.76 Å, 1 Ir at 2.79 Å, 3 In (1 at 3.00 and 2 at 3.04 Å) and 5 Ba (2 at 3.63, 1 at 3.67 and 2 at 3.69 Å)", "In2": "1 Ni at 2.71 Å, 2 Ir at 2.79 Å, 3 In (2 at 3.04 and 1 at 3.15 Å) and 5 Ba (2 at 3.60, 1 at 3.64 and 2 at 3.77 Å)"}, "lowest_mixture_of_other_formulas": [{"formula": "BaIrIn2", "space_group": "Cmcm", "share_of_atoms": 0.5, "formation_energy_eV_per_atom": -0.503, "structure_is_from": "the Materials Project"}, {"formula": "BaIn2", "space_group": "Imma", "share_of_atoms": 0.375, "formation_energy_eV_per_atom": -0.655, "structure_is_from": "the Materials Project"}, {"formula": "Ni", "share_of_atoms": 0.125}], "energy_above_that_mixture_meV_per_atom": 52}, "structure": {"cell": {"a": 7.938, "b": 4.471, "c": 11.756}, "sites": [["Ba", "2a", 0, 0, 0], ["Ba", "2b", 0.5, 0, 0.0937], ["Ni", "2a", 0, 0, 0.2659], ["Ir", "2b", 0.5, 0, 0.826], ["In", "4c", 0.1887, 0, 0.7152], ["In", "4c", 0.3019, 0, 0.3734]], "relaxed_in": "r²SCAN", "before_relaxation": {"source": "a calculated one from the Open Quantum Materials Database", "space_group": "Amm2", "cell": {"a": 8.051, "b": 4.509, "c": 11.755}, "sites": [["Ba", "2a", 0, 0, 0], ["Ba", "2b", 0.5, 0, 0.1009], ["Ni", "2a", 0, 0, 0.2699], ["Ir", "2b", 0.5, 0, 0.8284], ["In", "4c", 0.19, 0, 0.7146], ["In", "4c", 0.3021, 0, 0.3809]]}}, "notes_on_the_results": {"notes": ["The formation energy is relative to bcc Ba, ferromagnetic fcc Ni, fcc Ir and tetragonal In.", "No lower state came from starting with parallel or opposed spins."]}, "run_times": {"relaxation_and_ground_state": ["The learned potential PET-OMat, first guess at the structure, which DFT may not use (8 atoms): 10 s on 4 vCPUs (AMD EPYC).", "r²SCAN single point, 6 runs (8 atoms): from 13 s (162 k-points, light settings) to 53 s (540 k-points) on 4 vCPUs, summing to 2.4 min.", "r²SCAN single point, 4 runs (16 atoms, 96 k-points, spin-polarised, light settings): 19 to 25 s each on 16 vCPUs (AMD EPYC), summing to 90 s.", "r²SCAN relaxation (8 atoms, 240 k-points, 6 steps): 13 s on 16 vCPUs (AMD EPYC).", "r²SCAN single point with band energies (8 atoms, 240 k-points, bands at 172 k-points): 19 s on 16 vCPUs (AMD EPYC).", "r²SCAN single point with density of states (8 atoms, 96 k-points, 768-point k-mesh for the density of states): 34 s on 4 vCPUs (AMD EPYC).", "r²SCAN+SOC single point with density of states (8 atoms, 96 k-points, 768-point k-mesh for the density of states): 32 s on 16 vCPUs (AMD EPYC).", "Together these used 54 vCPU-minutes."]}}